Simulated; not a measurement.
{"formula": "Co2GaAl", "space_group": "P4/mmm", "property": "Bader charges", "method": {"name": "r²SCAN, with Bader's analysis of the density", "program": "our DFT code", "known_error": "In our tests on over 100 crystals, our DFT code's and VASP's mean charges of an element differed by 0.01 e in the median, and by about 0.3 e at most, in perchlorates, where our DFT code's match a calculation with all the electrons."}, "notes": ["A Bader charge is not an oxidation state: in a salt it's usually smaller, and in an alloy it also counts how the atoms share the space.", "Our own script averages the atoms' charges, and gives any maximum of the density on a bond between two like atoms of a non-metal or metalloid to those atoms.", "Electrons between the atoms, as in an electride, count as an atom's unless the density has a maximum there.", "The remaining notes are on the crystal's structure and ground state.", "r²SCAN can give a metal moments that are too large, or that the real one lacks, and can choose the wrong order."], "values": {"mean_charges_e": {"Co": -1.13, "Ga": 0.25, "Al": 2.02}, "mean_basin_volumes_Å3": {"Co": 14.7, "Ga": 11.5, "Al": 5.1}}, "structure": {"cell": {"a": 2.868, "c": 5.591}, "sites": [["Co", "2g", 0, 0, 0.2491], ["Ga", "1c", 0.5, 0.5, 0], ["Al", "1d", 0.5, 0.5, 0.5]], "relaxed_in": "r²SCAN", "starting_structure": "a calculated one from the Materials Project"}, "ground_state": {"method": "r²SCAN", "program": "our DFT code", "energy_above_hull_meV_per_atom": 0, "magnetic_order": "antiferromagnetic"}, "run_times": {"this_property": ["Our DFT code, r²SCAN single point with Bader charges (4 atoms, 4,608 k-points, spin-polarised): 2.4 min on 4 vCPUs (AMD EPYC)."]}}